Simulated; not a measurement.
{"material": "amorphous Al₀.₅B₀.₅O₀.₆N₀.₆ on Si", "family": "amorphous insulators on silicon, germanium and other cubic channels", "design": {"channel": "Si", "host": "B", "guest": "Al", "share": 0.5, "nitrogen": 0.5}, "what": "one periodic stack of amorphous Al₀.₅B₀.₅O₀.₆N₀.₆ and Si(001), with two interfaces", "formula": "Al36B36N50O49Si88", "method": "A stack is periodic, with two abrupt interfaces on Si(001), and has no native oxide, interlayer, hydrogen or fixed charge. The insulator has just enough extra anions to take the electrons of the faces' cut bonds. The insulator was melted and quenched between the faces by the learned potential PET-MAD, with every mass set to 25 u, under restraints that keep the channel whole, its back bonds free of anions, the anions apart and the film unpolarised. Then r²SCAN relaxed it for up to about eight steps at one k-point, with the channel's inner planes held, and lined up the two sides by the potentials at their atoms. The insulator's edges are medians over 6 cells of the glass alone, which PET-MAD quenched and r²SCAN relaxed. They are from PBE0 with 1/ε∞ of exact exchange, in one snapshot of PET-MAD's zero-point and 300 K vibrations. The channel's edges are HSE06's at r²SCAN's lattice, with the valence edge raised as spin–orbit coupling raises r²SCAN's. The code is our DFT code, but for the channel's lattice and spin–orbit shift and the glass's ε∞, which are VASP's.", "check_against_measurements": {"summary": "This method failed its check, against internal photoemission from one group on 12 channels and photoemission from seven groups on silicon. Between channels, a change in the insulator's conduction edge over the channel's valence edge was 0.68 eV off (root mean square), where 0.5 was allowed and predicting no change gives 0.70. A change of insulator was 0.69 eV off for electrons, against 0.64, and 0.87 for holes, against 0.92. Without silica, both were about twice as far off as predicting no change. Against internal photoemission, the conduction edges of insulators other than silica lay 0.5 eV too low on silicon, on average, and 0.5 eV too high on germanium. Barriers for holes were 0.7 eV too high on average, and Al₂O₃'s and HfO₂'s on silicon 0.9 to 2.3 eV too high. Nine of the alloy channels weren't compared, SiGe among them. The channel's gap, which the barrier for electrons subtracts, is unchecked, as are the density, the permittivity and the bonds.", "properties": {}}, "caveats": ["The potential feels no long-range field, and it sets where the ions near the interface end up, and so the interface's dipole. Melting eight pairs again in r²SCAN moved their mean barriers by up to 0.7 eV, and the standard errors leave that out.", "A stack has a gap if r²SCAN gives it over 0.3 eV at its one k-point. The others are averaged in, and the mean is unsound if they are the majority.", "By our own rule, a cell is partly crystallised if its cations' strongest Bragg peak is over half a perfect crystal's. Glassy ones have 0.15 to 0.4 of it, and some lie between.", "The hybrid's gaps of these glasses can miss those of real films by about 2 eV either way. Silica's is 9.9 eV against a measured 8.9 (Afanas'ev and Stesmans, 2000)."], "against_photoemission": "This very pair wasn't compared. In the check's Al₂O₃ on Si, the insulator's conduction edge over the channel's valence edge is 1.37 eV below the median of 4 series of measurements (whose values span 0.6 eV), and the barrier for holes is 1.87 eV above the median of 6 series of measurements (whose values span 1.0 eV). In the check's AlN on Si, the insulator's conduction edge over the channel's valence edge is 1.70 eV below one group's measured value, and the barrier for holes is 0.53 eV below what follows from that group's gap of the insulator. In the check's Al₂Hf₂O₇ on Si, the insulator's conduction edge over the channel's valence edge is 0.76 eV below one group's measured value, and the barrier for holes is 1.77 eV above one group's measured value. In the check's AlLaO₃ on Si, the insulator's conduction edge over the channel's valence edge is within 0.1 eV of one group's measured value, and the barrier for holes is 0.36 eV above what follows from that group's gap of the insulator. Nitrogen moves the valence edge, and this design may miss by another amount.", "this_stack": {"electron_barrier_ev": 2.971, "hole_barrier_ev": 1.72, "r2scan_gap_at_one_k_point_ev": 0.304}, "mean_of_all_stacks": {"electron_barrier_ev": 1.905, "hole_barrier_ev": 2.786, "percent_with_a_gap": 80.0}, "partly_crystallised": false, "strongest_bragg_peak_of_the_cations": 0.111, "mean_atom_of_the_channel_faces": {"bonds_to_insulator_anions": 1.875, "bonds_to_insulator_cations": 0.125, "bonds_along_the_face": 0.125, "share_with_under_four_bonds": 0.0}, "largest_force_left_ev_angstrom": 0.102, "quench_ps": 13.8, "structure_from_learned_potential": {"lattice_angstrom": [[10.88, 0.0, 0.0], [0.0, 10.88, 0.0], [0.0, 0.0, 33.919]], "sites_fractional": [["Si", 0.9851, 0.9649, 0.4038], ["Si", 0.2852, 0.2633, 0.397], ["Si", 0.9562, 0.453, 0.397], ["Si", 0.2654, 0.7648, 0.3913], ["Si", 0.4676, 0.98, 0.3949], ["Si", 0.8003, 0.2933, 0.3993], ["Si", 0.4665, 0.4966, 0.4057], ["Si", 0.7706, 0.7571, 0.406], ["Si", 0.1245, 0.3665, 0.3625], ["Si", 0.3794, 0.1268, 0.3537], ["Si", 0.118, 0.8745, 0.3571], ["Si", 0.3772, 0.6206, 0.3559], ["Si", 0.6272, 0.3861, 0.3667], ["Si", 0.8821, 0.1232, 0.3639], ["Si", 0.6299, 0.8698, 0.3643], ["Si", 0.8735, 0.6211, 0.3614], ["Si", 0.0016, 0.2448, 0.321], ["Si", 0.2459, 0.0, 0.3188], ["Si", 0.9965, 0.7445, 0.3198], ["Si", 0.2446, 0.4953, 0.3205], ["Si", 0.5113, 0.2591, 0.321], ["Si", 0.7503, 0.0014, 0.3231], ["Si", 0.5053, 0.7514, 0.3206], ["Si", 0.7459, 0.5012, 0.3214], ["Si", 0.125, 0.125, 0.2807], ["Si", 0.375, 0.375, 0.2807], ["Si", 0.125, 0.625, 0.2807], ["Si", 0.375, 0.875, 0.2807], ["Si", 0.625, 0.125, 0.2807], ["Si", 0.875, 0.375, 0.2807], ["Si", 0.625, 0.625, 0.2807], ["Si", 0.875, 0.875, 0.2807], ["Si", 0.0, 0.0, 0.2406], ["Si", 0.25, 0.25, 0.2406], ["Si", 0.0, 0.5, 0.2406], ["Si", 0.25, 0.75, 0.2406], ["Si", 0.5, 0.0, 0.2406], ["Si", 0.75, 0.25, 0.2406], ["Si", 0.5, 0.5, 0.2406], ["Si", 0.75, 0.75, 0.2406], ["Si", 0.125, 0.375, 0.2005], ["Si", 0.375, 0.125, 0.2005], ["Si", 0.125, 0.875, 0.2005], ["Si", 0.375, 0.625, 0.2005], ["Si", 0.625, 0.375, 0.2005], ["Si", 0.875, 0.125, 0.2005], ["Si", 0.625, 0.875, 0.2005], ["Si", 0.875, 0.625, 0.2005], ["Si", 0.0, 0.25, 0.1604], ["Si", 0.25, 0.0, 0.1604], ["Si", 0.0, 0.75, 0.1604], ["Si", 0.25, 0.5, 0.1604], ["Si", 0.5, 0.25, 0.1604], ["Si", 0.75, 0.0, 0.1604], ["Si", 0.5, 0.75, 0.1604], ["Si", 0.75, 0.5, 0.1604], ["Si", 0.125, 0.125, 0.1203], ["Si", 0.375, 0.375, 0.1203], ["Si", 0.125, 0.625, 0.1203], ["Si", 0.375, 0.875, 0.1203], ["Si", 0.625, 0.125, 0.1203], ["Si", 0.875, 0.375, 0.1203], ["Si", 0.625, 0.625, 0.1203], ["Si", 0.875, 0.875, 0.1203], ["Si", 0.0018, 0.9967, 0.0796], ["Si", 0.2412, 0.2602, 0.0796], ["Si", 0.9932, 0.5057, 0.0776], ["Si", 0.253, 0.7541, 0.0789], ["Si", 0.4934, 0.0024, 0.0817], ["Si", 0.7491, 0.2586, 0.0802], ["Si", 0.4991, 0.5067, 0.0782], ["Si", 0.7567, 0.7493, 0.0792], ["Si", 0.1174, 0.3857, 0.0361], ["Si", 0.3664, 0.1291, 0.043], ["Si", 0.133, 0.8787, 0.0375], ["Si", 0.382, 0.6406, 0.0363], ["Si", 0.6365, 0.3946, 0.038], ["Si", 0.8806, 0.1343, 0.043], ["Si", 0.6294, 0.8843, 0.0446], ["Si", 0.8841, 0.639, 0.0333], ["Si", 0.0076, 0.2346, 0.9966], ["Si", 0.228, 0.0342, 0.9977], ["Si", 0.0428, 0.7417, 0.9906], ["Si", 0.2374, 0.5283, 0.9989], ["Si", 0.521, 0.2353, 0.0112], ["Si", 0.7314, 0.0319, 0.0073], ["Si", 0.5394, 0.7551, 0.9985], ["Si", 0.7434, 0.5358, 0.9906], ["N", 0.7193, 0.2829, 0.9188], ["O", 0.0589, 0.9835, 0.4434], ["B", 0.0534, 0.9282, 0.7441], ["Al", 0.3113, 0.0167, 0.7714], ["N", 0.9555, 0.0377, 0.6557], ["N", 0.7129, 0.8848, 0.8776], ["B", 0.3736, 0.5587, 0.6867], ["O", 0.2794, 0.3345, 0.713], ["O", 0.4646, 0.278, 0.9666], ["Al", 0.5472, 0.054, 0.7358], ["O", 0.9459, 0.7278, 0.5078], ["O", 0.952, 0.0411, 0.9266], ["N", 0.8205, 0.9888, 0.8153], ["N", 0.7802, 0.9676, 0.9644], ["N", 0.0036, 0.4612, 0.693], ["N", 0.2066, 0.5841, 0.5036], ["N", 0.6322, 0.6713, 0.8988], ["Al", 0.6545, 0.6414, 0.5706], ["N", 0.7811, 0.2534, 0.4463], ["O", 0.0269, 0.8135, 0.7558], ["Al", 0.3391, 0.2778, 0.7566], ["Al", 0.095, 0.7062, 0.5231], ["Al", 0.3987, 0.8325, 0.5889], ["N", 0.9183, 0.6525, 0.7177], ["N", 0.4471, 0.364, 0.9062], ["Al", 0.9888, 0.326, 0.6636], ["B", 0.3549, 0.9141, 0.8458], ["N", 0.6661, 0.0789, 0.4857], ["B", 0.7663, 0.9382, 0.8454], ["N", 0.3525, 0.5697, 0.8009], ["O", 0.6228, 0.1342, 0.9951], ["O", 0.6607, 0.6526, 0.5182], ["Al", 0.207, 0.2431, 0.6786], ["N", 0.8176, 0.5227, 0.575], ["B", 0.9406, 0.1657, 0.9194], ["Al", 0.0906, 0.3271, 0.7946], ["B", 0.1441, 0.9852, 0.8364], ["O", 0.8064, 0.4013, 0.7571], ["N", 0.85, 0.3194, 0.6309], ["O", 0.3605, 0.9481, 0.8848], ["Al", 0.0241, 0.8372, 0.9041], ["Al", 0.8001, 0.3037, 0.8718], ["N", 0.2683, 0.9777, 0.8212], ["B", 0.5262, 0.946, 0.6517], ["O", 0.169, 0.9881, 0.7436], ["B", 0.3947, 0.3709, 0.9455], ["O", 0.1209, 0.6665, 0.8276], ["B", 0.8156, 0.3339, 0.9445], ["Al", 0.816, 0.645, 0.494], ["O", 0.4607, 0.9356, 0.7698], ["O", 0.3651, 0.8737, 0.4025], ["O", 0.8738, 0.8666, 0.4101], ["B", 0.9842, 0.0819, 0.6932], ["O", 0.1974, 0.1899, 0.9005], ["Al", 0.5748, 0.6719, 0.4742], ["N", 0.2663, 0.156, 0.6343], ["B", 0.2027, 0.6491, 0.5916], ["N", 0.5395, 0.8257, 0.9482], ["N", 0.1134, 0.9353, 0.8749], ["O", 0.3742, 0.3766, 0.4094], ["N", 0.4675, 0.0568, 0.4411], ["O", 0.1406, 0.6726, 0.7178], ["N", 0.3547, 0.5667, 0.728], ["B", 0.3275, 0.8509, 0.5132], ["N", 0.9526, 0.0119, 0.7333], ["N", 0.2702, 0.5343, 0.5997], ["O", 0.0715, 0.451, 0.9103], ["N", 0.9776, 0.6795, 0.888], ["B", 0.4669, 0.8225, 0.79], ["N", 0.8039, 0.8499, 0.6625], ["O", 0.1971, 0.2154, 0.7749], ["Al", 0.4456, 0.563, 0.6082], ["O", 0.1788, 0.2391, 0.5706], ["N", 0.5015, 0.7181, 0.7658], ["O", 0.7687, 0.2384, 0.8264], ["N", 0.7231, 0.6958, 0.4482], ["Al", 0.1839, 0.5256, 0.8094], ["O", 0.2555, 0.7592, 0.5951], ["Al", 0.0672, 0.132, 0.7549], ["Al", 0.6643, 0.9471, 0.9271], ["O", 0.0596, 0.0493, 0.8139], ["B", 0.335, 0.0553, 0.631], ["B", 0.6005, 0.5819, 0.6775], ["O", 0.7065, 0.8367, 0.746], ["N", 0.9235, 0.253, 0.9523], ["O", 0.6981, 0.5188, 0.6619], ["O", 0.4337, 0.3576, 0.7901], ["Al", 0.7301, 0.4513, 0.6173], ["B", 0.7236, 0.8237, 0.6277], ["B", 0.9062, 0.9523, 0.9532], ["B", 0.6033, 0.7048, 0.9379], ["N", 0.9195, 0.3181, 0.5562], ["N", 0.4089, 0.9584, 0.6287], ["N", 0.0537, 0.1955, 0.6996], ["Al", 0.9103, 0.6523, 0.5964], ["N", 0.9485, 0.2144, 0.8787], ["B", 0.9611, 0.5797, 0.6807], ["O", 0.2538, 0.5203, 0.6697], ["B", 0.4354, 0.4626, 0.8101], ["B", 0.8683, 0.4426, 0.5448], ["N", 0.1551, 0.3475, 0.6357], ["N", 0.8747, 0.4825, 0.5044], ["B", 0.8814, 0.943, 0.6588], ["Al", 0.1066, 0.3058, 0.8819], ["O", 0.2185, 0.695, 0.4299], ["Al", 0.4159, 0.6518, 0.8453], ["Al", 0.9331, 0.4836, 0.7422], ["Al", 0.2153, 0.0347, 0.9063], ["O", 0.0766, 0.6559, 0.5746], ["B", 0.3366, 0.0864, 0.4542], ["N", 0.8256, 0.4676, 0.9531], ["O", 0.9583, 0.2257, 0.7846], ["Al", 0.7901, 0.9832, 0.76], ["O", 0.3964, 0.7703, 0.4889], ["B", 0.0457, 0.6712, 0.8558], ["N", 0.1457, 0.6327, 0.9692], ["N", 0.7632, 0.7457, 0.5975], ["O", 0.4019, 0.1327, 0.7455], ["B", 0.7301, 0.1698, 0.4675], ["B", 0.6028, 0.7397, 0.7393], ["O", 0.5421, 0.9929, 0.6879], ["Al", 0.4281, 0.949, 0.9321], ["N", 0.152, 0.3894, 0.8388], ["B", 0.6837, 0.7548, 0.8697], ["B", 0.0338, 0.7126, 0.7304], ["N", 0.4292, 0.8131, 0.8306], ["O", 0.9836, 0.4858, 0.4429], ["N", 0.6943, 0.1196, 0.7509], ["O", 0.2705, 0.1784, 0.4366], ["B", 0.158, 0.4729, 0.5024], ["Al", 0.1276, 0.9898, 0.4901], ["Al", 0.7838, 0.7485, 0.7052], ["O", 0.6074, 0.8795, 0.6288], ["Al", 0.9197, 0.1273, 0.8294], ["N", 0.6318, 0.6436, 0.9747], ["O", 0.1167, 0.1339, 0.9875], ["Al", 0.7727, 0.2552, 0.7738], ["O", 0.587, 0.4917, 0.591], ["B", 0.2219, 0.4668, 0.6329], ["B", 0.1998, 0.2467, 0.6086], ["N", 0.0846, 0.3752, 0.4975], ["N", 0.5128, 0.4983, 0.8463], ["O", 0.3801, 0.9059, 0.5439], ["O", 0.9601, 0.6251, 0.6444], ["O", 0.3393, 0.5638, 0.8865], ["O", 0.0537, 0.0988, 0.5162], ["N", 0.4754, 0.5657, 0.6619], ["B", 0.4332, 0.465, 0.8817], ["Al", 0.5616, 0.2344, 0.9232], ["N", 0.9837, 0.8447, 0.9557], ["N", 0.4635, 0.5741, 0.4489], ["O", 0.7109, 0.694, 0.8355], ["N", 0.6353, 0.6731, 0.706], ["N", 0.2857, 0.9895, 0.9543], ["Al", 0.921, 0.5236, 0.9099], ["Al", 0.2044, 0.5364, 0.9255], ["B", 0.89, 0.3052, 0.5943], ["Al", 0.0623, 0.2439, 0.5343], ["B", 0.9738, 0.442, 0.4812], ["Al", 0.182, 0.5106, 0.7195], ["O", 0.8153, 0.4698, 0.8699], ["O", 0.1887, 0.8401, 0.5106], ["O", 0.5483, 0.0654, 0.9215], ["O", 0.2867, 0.0157, 0.4809], ["Al", 0.6754, 0.5541, 0.8607], ["N", 0.3032, 0.4499, 0.9594], ["B", 0.5647, 0.0645, 0.4657], ["N", 0.0921, 0.472, 0.7662], ["Al", 0.3167, 0.6438, 0.4672], ["B", 0.4042, 0.62, 0.7612], ["O", 0.4954, 0.7002, 0.5835]]}, "structure_after_r2scan": {"lattice_angstrom": [[10.88, 0.0, 0.0], [0.0, 10.88, 0.0], [0.0, 0.0, 33.919]], "sites_fractional": [["Si", 0.9882, 0.9573, 0.4063], ["Si", 0.2813, 0.2614, 0.3975], ["Si", 0.9562, 0.4539, 0.3985], ["Si", 0.268, 0.7628, 0.3944], ["Si", 0.4641, 0.9811, 0.3974], ["Si", 0.8049, 0.2921, 0.4013], ["Si", 0.4664, 0.4914, 0.4073], ["Si", 0.7665, 0.7581, 0.4088], ["Si", 0.1228, 0.3685, 0.363], ["Si", 0.3769, 0.1243, 0.3546], ["Si", 0.1202, 0.8698, 0.3575], ["Si", 0.3797, 0.6205, 0.3564], ["Si", 0.6281, 0.3807, 0.3662], ["Si", 0.8837, 0.1198, 0.3643], ["Si", 0.6284, 0.8726, 0.3661], ["Si", 0.8705, 0.6214, 0.3633], ["Si", 0.0014, 0.2446, 0.3215], ["Si", 0.245, 0.9984, 0.3192], ["Si", 0.9942, 0.7423, 0.321], ["Si", 0.2455, 0.4957, 0.3214], ["Si", 0.5087, 0.2564, 0.3216], ["Si", 0.7503, 0.0, 0.324], ["Si", 0.5062, 0.7533, 0.3214], ["Si", 0.7462, 0.501, 0.322], ["Si", 0.125, 0.125, 0.2807], ["Si", 0.375, 0.375, 0.2807], ["Si", 0.125, 0.625, 0.2807], ["Si", 0.375, 0.875, 0.2807], ["Si", 0.625, 0.125, 0.2807], ["Si", 0.875, 0.375, 0.2807], ["Si", 0.625, 0.625, 0.2807], ["Si", 0.875, 0.875, 0.2807], ["Si", 0.0, 0.0, 0.2406], ["Si", 0.25, 0.25, 0.2406], ["Si", 0.0, 0.5, 0.2406], ["Si", 0.25, 0.75, 0.2406], ["Si", 0.5, 0.0, 0.2406], ["Si", 0.75, 0.25, 0.2406], ["Si", 0.5, 0.5, 0.2406], ["Si", 0.75, 0.75, 0.2406], ["Si", 0.125, 0.375, 0.2005], ["Si", 0.375, 0.125, 0.2005], ["Si", 0.125, 0.875, 0.2005], ["Si", 0.375, 0.625, 0.2005], ["Si", 0.625, 0.375, 0.2005], ["Si", 0.875, 0.125, 0.2005], ["Si", 0.625, 0.875, 0.2005], ["Si", 0.875, 0.625, 0.2005], ["Si", 0.0, 0.25, 0.1604], ["Si", 0.25, 0.0, 0.1604], ["Si", 0.0, 0.75, 0.1604], ["Si", 0.25, 0.5, 0.1604], ["Si", 0.5, 0.25, 0.1604], ["Si", 0.75, 0.0, 0.1604], ["Si", 0.5, 0.75, 0.1604], ["Si", 0.75, 0.5, 0.1604], ["Si", 0.125, 0.125, 0.1203], ["Si", 0.375, 0.375, 0.1203], ["Si", 0.125, 0.625, 0.1203], ["Si", 0.375, 0.875, 0.1203], ["Si", 0.625, 0.125, 0.1203], ["Si", 0.875, 0.375, 0.1203], ["Si", 0.625, 0.625, 0.1203], ["Si", 0.875, 0.875, 0.1203], ["Si", 0.0029, 0.9937, 0.0802], ["Si", 0.2417, 0.2573, 0.0801], ["Si", 0.9938, 0.5028, 0.0785], ["Si", 0.2533, 0.7519, 0.0797], ["Si", 0.4933, 0.0008, 0.0824], ["Si", 0.7498, 0.2556, 0.0808], ["Si", 0.4993, 0.5047, 0.0789], ["Si", 0.7573, 0.7467, 0.0799], ["Si", 0.1145, 0.3793, 0.037], ["Si", 0.3634, 0.1228, 0.0435], ["Si", 0.1296, 0.8712, 0.0382], ["Si", 0.3793, 0.6351, 0.037], ["Si", 0.6341, 0.3883, 0.0392], ["Si", 0.8785, 0.1276, 0.0439], ["Si", 0.6259, 0.8782, 0.0458], ["Si", 0.8804, 0.6305, 0.0343], ["Si", 0.0046, 0.2261, 0.9978], ["Si", 0.2244, 0.0252, 0.999], ["Si", 0.038, 0.7297, 0.9927], ["Si", 0.2353, 0.5196, 0.0005], ["Si", 0.5197, 0.2282, 0.013], ["Si", 0.7288, 0.0234, 0.0089], ["Si", 0.5364, 0.7465, 0.0003], ["Si", 0.7392, 0.5241, 0.9929], ["N", 0.7128, 0.2677, 0.9208], ["O", 0.0684, 0.9714, 0.4446], ["B", 0.0405, 0.9092, 0.7454], ["Al", 0.2989, 0.9973, 0.7726], ["N", 0.9363, 0.0194, 0.6573], ["N", 0.7066, 0.8675, 0.8805], ["B", 0.3633, 0.5369, 0.6881], ["O", 0.2641, 0.312, 0.7142], ["O", 0.4626, 0.269, 0.9686], ["Al", 0.5352, 0.0342, 0.7378], ["O", 0.9439, 0.7201, 0.5092], ["O", 0.9479, 0.0274, 0.9292], ["N", 0.8104, 0.9677, 0.8169], ["N", 0.7747, 0.9533, 0.9665], ["N", 0.9916, 0.4423, 0.6936], ["N", 0.203, 0.5715, 0.5052], ["N", 0.6298, 0.6529, 0.9018], ["Al", 0.6492, 0.6206, 0.5722], ["N", 0.795, 0.257, 0.4489], ["O", 0.0171, 0.7943, 0.7576], ["Al", 0.3257, 0.2583, 0.7579], ["Al", 0.092, 0.6951, 0.525], ["Al", 0.3963, 0.811, 0.5918], ["N", 0.9076, 0.6328, 0.7196], ["N", 0.4382, 0.3486, 0.9076], ["Al", 0.9775, 0.3078, 0.6639], ["B", 0.3458, 0.8964, 0.8472], ["N", 0.6564, 0.0997, 0.4884], ["B", 0.7562, 0.918, 0.8471], ["N", 0.337, 0.5506, 0.8024], ["O", 0.6218, 0.127, 0.9976], ["O", 0.6567, 0.6393, 0.52], ["Al", 0.193, 0.2211, 0.6793], ["N", 0.811, 0.5068, 0.5768], ["B", 0.9331, 0.1506, 0.9212], ["Al", 0.0778, 0.3068, 0.7963], ["B", 0.135, 0.9653, 0.8384], ["O", 0.7956, 0.3814, 0.7594], ["N", 0.8411, 0.2984, 0.6305], ["O", 0.3541, 0.9344, 0.886], ["Al", 0.0203, 0.8172, 0.9065], ["Al", 0.791, 0.287, 0.873], ["N", 0.2585, 0.9591, 0.8229], ["B", 0.5124, 0.9238, 0.6544], ["O", 0.1562, 0.9701, 0.7454], ["B", 0.3889, 0.3585, 0.9472], ["O", 0.1013, 0.648, 0.8277], ["B", 0.8082, 0.3191, 0.9464], ["Al", 0.8122, 0.6382, 0.4959], ["O", 0.4492, 0.916, 0.7717], ["O", 0.3646, 0.872, 0.4064], ["O", 0.8729, 0.8656, 0.4131], ["B", 0.9692, 0.0631, 0.6941], ["O", 0.1875, 0.1744, 0.9025], ["Al", 0.5688, 0.6681, 0.4771], ["N", 0.2503, 0.1343, 0.635], ["B", 0.1968, 0.6302, 0.5929], ["N", 0.5341, 0.8125, 0.9501], ["N", 0.1085, 0.9152, 0.8775], ["O", 0.373, 0.3734, 0.4094], ["N", 0.4623, 0.0623, 0.4425], ["O", 0.1303, 0.6503, 0.7209], ["N", 0.3443, 0.5425, 0.7296], ["B", 0.3301, 0.8308, 0.5169], ["N", 0.9395, 0.9916, 0.7346], ["N", 0.2617, 0.5145, 0.6015], ["O", 0.0632, 0.4332, 0.9131], ["N", 0.9696, 0.6611, 0.8909], ["B", 0.4545, 0.8026, 0.7915], ["N", 0.7872, 0.8305, 0.6654], ["O", 0.1845, 0.1951, 0.7769], ["Al", 0.4386, 0.5401, 0.6094], ["O", 0.1701, 0.2253, 0.5709], ["N", 0.4874, 0.6976, 0.7676], ["O", 0.7584, 0.2188, 0.8283], ["N", 0.7172, 0.6975, 0.451], ["Al", 0.1674, 0.5078, 0.8096], ["O", 0.2513, 0.7399, 0.5961], ["Al", 0.0553, 0.1133, 0.7552], ["Al", 0.6582, 0.934, 0.9289], ["O", 0.0485, 0.0287, 0.817], ["B", 0.3205, 0.0337, 0.6319], ["B", 0.5908, 0.5584, 0.6792], ["O", 0.6937, 0.8145, 0.7483], ["N", 0.9169, 0.2397, 0.9542], ["O", 0.6898, 0.496, 0.6641], ["O", 0.4191, 0.3379, 0.7924], ["Al", 0.7228, 0.4314, 0.6188], ["B", 0.7096, 0.8018, 0.6299], ["B", 0.9006, 0.9383, 0.9548], ["B", 0.5993, 0.6897, 0.9401], ["N", 0.9101, 0.3029, 0.5557], ["N", 0.3958, 0.9376, 0.6318], ["N", 0.0398, 0.1757, 0.7008], ["Al", 0.9023, 0.6366, 0.5983], ["N", 0.9387, 0.1974, 0.8805], ["B", 0.9512, 0.5622, 0.6819], ["O", 0.2429, 0.5, 0.6711], ["B", 0.4212, 0.4443, 0.8114], ["B", 0.8624, 0.4308, 0.5458], ["N", 0.1439, 0.3282, 0.6368], ["N", 0.8708, 0.4752, 0.5059], ["B", 0.8634, 0.9241, 0.6603], ["Al", 0.0968, 0.2895, 0.8833], ["O", 0.2207, 0.6881, 0.4317], ["Al", 0.4009, 0.6336, 0.846], ["Al", 0.9211, 0.4632, 0.7429], ["Al", 0.2092, 0.0194, 0.9074], ["O", 0.0701, 0.6404, 0.5761], ["B", 0.3309, 0.091, 0.4562], ["N", 0.8189, 0.453, 0.9556], ["O", 0.9468, 0.2039, 0.7861], ["Al", 0.7772, 0.9625, 0.7613], ["O", 0.4006, 0.7534, 0.4919], ["B", 0.03, 0.6513, 0.8569], ["N", 0.1413, 0.6208, 0.9714], ["N", 0.7538, 0.7281, 0.5996], ["O", 0.3906, 0.1136, 0.7477], ["B", 0.7309, 0.1805, 0.47], ["B", 0.5898, 0.7177, 0.741], ["O", 0.5305, 0.9706, 0.6905], ["Al", 0.4221, 0.9358, 0.933], ["N", 0.1384, 0.3732, 0.8402], ["B", 0.6789, 0.7373, 0.8725], ["B", 0.0231, 0.6923, 0.7325], ["N", 0.4186, 0.7942, 0.8325], ["O", 0.9822, 0.484, 0.4445], ["N", 0.682, 0.0993, 0.7535], ["O", 0.2623, 0.1795, 0.4373], ["B", 0.1531, 0.4604, 0.5033], ["Al", 0.1319, 0.9808, 0.4925], ["Al", 0.7712, 0.7265, 0.7075], ["O", 0.5903, 0.8522, 0.6314], ["Al", 0.9095, 0.1073, 0.831], ["N", 0.628, 0.633, 0.9778], ["O", 0.1143, 0.1259, 0.9895], ["Al", 0.7614, 0.2347, 0.7754], ["O", 0.5813, 0.47, 0.5927], ["B", 0.2114, 0.4475, 0.6341], ["B", 0.188, 0.229, 0.609], ["N", 0.0783, 0.3638, 0.4981], ["N", 0.5011, 0.4826, 0.8478], ["O", 0.3821, 0.8879, 0.547], ["O", 0.9528, 0.6123, 0.6463], ["O", 0.3277, 0.5468, 0.8883], ["O", 0.0458, 0.0835, 0.5175], ["N", 0.4661, 0.5421, 0.6634], ["B", 0.4223, 0.4494, 0.883], ["Al", 0.5547, 0.2217, 0.9242], ["N", 0.9781, 0.8307, 0.9578], ["N", 0.4635, 0.5643, 0.4506], ["O", 0.7052, 0.6777, 0.838], ["N", 0.6236, 0.6489, 0.7085], ["N", 0.2807, 0.9773, 0.9558], ["Al", 0.9126, 0.5069, 0.9117], ["Al", 0.1956, 0.5207, 0.9271], ["B", 0.8796, 0.2865, 0.5936], ["Al", 0.0538, 0.2308, 0.5343], ["B", 0.9683, 0.4339, 0.4822], ["Al", 0.1698, 0.4877, 0.7202], ["O", 0.8062, 0.4531, 0.8718], ["O", 0.1937, 0.8281, 0.512], ["O", 0.5419, 0.0525, 0.9238], ["O", 0.2867, 0.0244, 0.4849], ["Al", 0.6656, 0.5376, 0.8622], ["N", 0.2986, 0.4382, 0.9615], ["B", 0.5586, 0.0777, 0.4673], ["N", 0.079, 0.4493, 0.7671], ["Al", 0.3149, 0.6304, 0.4692], ["B", 0.3912, 0.5995, 0.7625], ["O", 0.4884, 0.6767, 0.5849]]}, "definitions": "The barrier for holes is the channel's valence edge less the insulator's, and that for electrons is the insulator's conduction edge less the channel's. By our own rule, the glass's valence edge passes over one filled level for every 20 anions, which in oxides usually puts it 0.2 to 0.7 eV under the highest, and with nitrogen can put it further. Its conduction edge passes over up to as many empty levels that are spread over fewer than ten atoms.", "run_times": ["r²SCAN and HSE06 on the channel's crystal in our DFT code (8 atoms): 26 s on 16 vCPUs (Intel Xeon).", "melt, quench and vibrations of the glass with PET-MAD, 6 runs (141 atoms): 1,379 to 2,141 s each on 4 vCPUs (Intel Xeon).", "r²SCAN relaxation of the glass in our DFT code, 6 runs (141 atoms): 123 to 477 s each on 16 vCPUs (AMD EPYC, Intel Xeon).", "levels of the glass in our DFT code, once with HSE06 and twice with dielectric-dependent PBE0, 6 runs (141 atoms): 166 to 374 s each on 16 vCPUs (AMD EPYC, Intel Xeon).", "melt and quench of the insulator on the channel with PET-MAD, 10 runs (259 atoms): 639 to 1,161 s each on 16 vCPUs (AMD EPYC, Intel Xeon).", "r²SCAN relaxation of the stack in our DFT code, 10 runs (259 atoms): 107 to 294 s each on 16 vCPUs (AMD EPYC, Intel Xeon)."]}